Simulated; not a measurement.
{"formula": "CoNb4S8", "space_group": "P6_3/mmc", "property": "surface energy and work function", "of": {"face": "(1 0 -1 0)", "termination": "2 Nb, with 4 S at 0.93 Å beneath it as cut"}, "method": {"name": "r²SCAN on a slab", "program": "dft", "known_error": "In our r²SCAN tests on four faces of Fe and Ni, work functions were 0.25 to 1.0 eV too low, and Fe's mean surface energy matched measurement; other magnets' are untested."}, "notes": ["The slab was started in the crystal's magnetic order, and no other was tried at the face.", "The surface stress is rough: in our test on one face of a metal, it went from 0.8 to 1.9 N/m with the mesh and the thickness.", "The moments are sizes, for each element's outermost atoms, however deep those lie. Each is within a sphere whose radius is about 0.4 of its atom's shortest bond, so a change in that bond at the face changes the value by that alone.", "The cut parts a slightly buckled plane of atoms, and a face that ends in the whole plane can have very different values.", "The cut breaks 10.0 Nb–Nb (3.35 to 3.49 Å) and 10.0 Nb–S (2.51 Å) bonds per nm², for the two new faces together.", "The slab is bare and stoichiometric. A learned potential (PET-OMat) chose its cut and starting positions, from which r²SCAN relaxed it. A reconstruction may have been missed, and no other thickness was tried.", "The remaining notes are on the crystal's structure and ground state.", "Without a U, r²SCAN can turn an insulating sulfide or selenide with moments into a metal, as r²SCAN did GaV₄S₈ in our tests, though most such metals had no gap in HSE06 either.", "r²SCAN can give a metal moments that are too large, or that the real one lacks, and can choose the wrong order."], "structure": {"cell": {"a": 6.693, "c": 11.975}, "sites": [["Co", "2a", 0, 0, 0], ["Nb", "2b", 0, 0, 0.25], ["Nb", "6h", 0.4929, 0.9858, 0.25], ["S", "4f", "1/3", "2/3", 0.1166], ["S", "12k", 0.1667, 0.3334, 0.621]], "relaxed_in": "r²SCAN", "starting_structure": "a calculated one from the Materials Project", "slab": {"atoms": 52, "thickness_A": 11.6, "surface_cell": {"a": 6.69, "b": 11.97, "gamma": 90.0}}}, "values": {"surface_energy_J_per_m2": 1.27, "work_function_eV": 4.21, "tensile_surface_stress_averaged_over_directions_N_per_m": 0.9, "outer_atoms_move_out_from_slab_middle_A": {"Nb": -0.3}, "moment_within_spheres_of_topmost_atoms_μB": {"Co": 1.93}, "their_moment_within_spheres_in_the_crystal_μB": {"Co": 2.04}}, "ground_state": {"method": "r²SCAN", "program": "dft", "energy_above_hull_meV_per_atom": 0, "magnetic_order": "antiferromagnetic"}, "run_times": {"this_property": ["The learned potential PET-OMat, first guess at the structure, which DFT may not use (26 atoms): 10 s on 4 vCPUs (AMD EPYC).", "The learned potential PET-OMat, screening and relaxations of candidate slabs, 4 runs: from 77 s (at most 96 atoms, 1 face) to 8.2 min (at most 155 atoms, 9 faces) on 16 vCPUs (AMD EPYC), summing to 12 min.", "r²SCAN relaxation in a fixed cell, 5 runs (spin-polarised, cell with vacuum): from 45 s (26 atoms, 36 k-points, 4 steps) to 12 min (52 atoms, 18 k-points, 13 steps) on 16 vCPUs (AMD EPYC), summing to 28 min.", "r²SCAN single point, 9 runs (spin-polarised): from 41 s (26 atoms, 81 k-points, cell with vacuum) to 8.3 min (52 atoms, 36 k-points, cell with vacuum) on 16 vCPUs (AMD EPYC), summing to 30 min.", "Together these used 19 vCPU-hours.", "These runs were for 5 cuts of its faces together."]}}